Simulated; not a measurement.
{"formula": "SrCa4Ga2", "space_group": "P2_1/m", "property": "plasma frequency and Fermi velocity", "method": {"name": "r²SCAN", "program": "The DFT code and BoltzTraP2 26.3.1", "known_error": "In our tests on 28 metals, its plasma frequencies missed the measured ones by 13% in the median and were mostly too high, most of all in the magnets Fe and FeSn, at 1.7 and 2.6 times the measured."}, "notes": ["BoltzTraP2 interpolated the bands from 968 irreducible k-points. The sums over the Fermi surface are at 300 K, without spin–orbit coupling. The plasma frequency is Drude's, unscreened. All electrons are taken to have one mean free path λ, which isn't calculated. Correlations that make electrons heavier are left out.", "These are the figures of the magnetic order that is given, and can change much with that order."], "caution": "The crystal's structure or ground state is in some doubt; see the notes after the results.", "structure": {"cell": {"a": 8.452, "b": 6.83, "c": 8.909, "beta": 112.07}, "sites": [["Sr", "2e", 0.0024, 0.25, 0.1474], ["Ca", "2e", 0.3835, 0.25, 0.0154], ["Ca", "2e", 0.6597, 0.25, 0.7291], ["Ca", "4f", 0.2391, 0.4997, 0.5727], ["Ga", "2e", 0.03, 0.25, 0.7343], ["Ga", "2e", 0.4204, 0.25, 0.372]], "relaxed_in": "r²SCAN", "starting_structure": "a calculated one from the Alexandria database"}, "values": {"plasma_frequency_eV": 1.36, "rms_fermi_velocity_1e5_m_per_s": 2.27, "resistivity_times_mean_free_path_1e-16_ohm_m2": 65.9, "lowest_plasma_frequency_eV": 0.99, "highest_plasma_frequency_eV": 1.62, "resistivity_times_mean_free_path_along_best_axis_1e-16_ohm_m2": 48.6, "resistivity_times_mean_free_path_along_worst_axis_1e-16_ohm_m2": 112, "spin_polarisation_of_current_percent": 27}, "ground_state": {"method": "r²SCAN", "program": "dft", "energy_above_hull_meV_per_atom": 56, "magnetic_order": "ferrimagnetic", "kind_of_order_is_decided_in_this_method": false}, "notes_on_the_results": {"notes": ["The plasma frequency is 1.62 eV along b, 1.38 at 10° from the normal to the bc plane and 0.99 at 10° from c, with a root mean square of 1.36.", "The resistivity times λ is 48.6 × 10⁻¹⁶ Ω m² along b, 62.3 at 12° from the normal to the bc plane and 112 at 12° from c, with a harmonic mean of 65.9.", "The mean plasma frequency is 1.08 eV for the majority spin and 0.82 eV for the minority spin, which add in squares. In these sums the two spins have 0.29 and 0.17 states per eV and atom, with root-mean-square velocities of 2.29 and 2.24 × 10⁵ m/s. With one relaxation time, the current's spin polarisation is 27%, in favour of the majority spin.", "The remaining notes are on the crystal's structure and ground state.", "DFT often gives a metal weak moments that the real one lacks, so this one's may not be real."]}, "run_times": {"this_property": ["r²SCAN single point with band energies, 7 runs (14 atoms, 180 k-points, spin-polarised): from 87 s (bands at 356 k-points) to 2.7 min (bands at 968 k-points) on 16 vCPUs, summing to 13 min.", "BoltzTraP2, band interpolation and Boltzmann transport, 4 runs (14 atoms): from 3 s (17 bands, 56 irreducible k-points) to 6 s (18 bands, 968 irreducible k-points) on 4 vCPUs (AMD EPYC), summing to 17 s.", "Together these used 3.6 vCPU-hours."]}}